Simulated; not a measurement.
{"formula": "Mg2PdIn8", "space_group": "P4/mmm", "property": "relaxed structure and formation energy", "method": {"name": "r²SCAN", "program": "dft", "known_error": "On alloys and other crystals with few anions or none in our tests, it missed measured formation enthalpies by 0.05 eV per atom and volumes by 1.5% on average. Its competing phases and elements may have used any of our builds. Put on one zero, their energies agreed within 0.13 meV per atom in nine of ten, but about one magnetic run in fifty ended in another state."}, "notes": ["A learned potential took the relaxation's first steps, and DFT finished it. No distortion of lower symmetry was looked for, except any that an order of spins or orbitals brings, so the crystal may be unstable against one.", "The hull is built from a list of measured and predicted phases of these elements, in the same method. Most of those were relaxed by a learned potential and then loosely by DFT, which in a few left the potential's cell as it was.", "In our tests the cohesive energies of 22 transition metals missed by 0.4 eV per atom on average, and a compound carries its elements' errors in proportion.", "The states at the Fermi level are averaged over about 0.1 eV.", "A label such as In1 counts that element's sites, in the structure's order.", "The formation energy is relative to hcp Mg, fcc Pd (ferromagnetic in r²SCAN, unlike the real metal; the moments lower that metal by about 10 meV per Pd atom) and tetragonal In.", "Our list of phases has no other structure of this formula, so none was compared."], "values": {"formation_energy_eV_per_atom": -0.159, "energy_above_hull_meV_per_atom": 41, "cohesive_energy_eV_per_atom": 2.59, "band_gap_eV": 0.0, "states_at_fermi_level_per_eV_per_atom": 0.38, "unenhanced_sommerfeld_coefficient_mJ_per_K2_per_mol_of_atoms": 0.89, "density_g_per_cm3": 6.9, "volume_Å3_per_atom": 23.49, "magnetic_order": "none", "dimensions_of_bonding": 3, "is_polar": false, "nearest_neighbours_Å": {"Pd–In": 2.79, "In–In": 3.17, "Mg–In": 3.23}, "neighbours": {"Mg": "12 In (8 at 3.23 and 4 at 3.25 Å) [cuboctahedron]", "Pd": "8 In at 2.79 Å [cube]", "In1": "4 Mg at 3.23 Å and 8 In (4 at 3.24 and 4 at 3.29 Å) [cuboctahedron]", "In2": "8 In (4 at 3.17 and 4 at 3.29 Å) and 4 Mg at 3.25 Å [cuboctahedron]", "In3": "2 Pd at 2.79 Å (111° apart), 7 In (3 at 3.17 and 4 at 3.24 Å) and 2 Mg at 3.23 Å"}, "shortest_distances_of_other_pairs_Å": {"Mg–Pd": 3.87}, "lowest_mixture_of_other_formulas": [{"formula": "Mg2In5", "space_group": "P4/mbm", "share_of_atoms": 0.636, "formation_energy_eV_per_atom": -0.096, "structure_is_by_analogy": true}, {"formula": "Pd3In7", "space_group": "Im-3m", "share_of_atoms": 0.303, "formation_energy_eV_per_atom": -0.458, "structure_is_from": "the Materials Project"}, {"formula": "In", "share_of_atoms": 0.061}], "energy_above_that_mixture_meV_per_atom": 41}, "structure": {"cell": {"a": 4.589, "c": 12.274}, "sites": [["Mg", "2g", 0, 0, 0.315], ["Pd", "1a", 0, 0, 0], ["In", "2e", 0, 0.5, 0.5], ["In", "2h", 0.5, 0.5, 0.308], ["In", "4i", 0, 0.5, 0.1293]], "relaxed_in": "r²SCAN", "before_relaxation": {"source": "a calculated one from the Alexandria database", "space_group": "P4/mmm", "cell": {"a": 4.71, "c": 12.053}, "sites": [["Mg", "2g", 0, 0, 0.3156], ["Pd", "1a", 0, 0, 0], ["In", "2e", 0, 0.5, 0.5], ["In", "2h", 0.5, 0.5, 0.3114], ["In", "4i", 0, 0.5, 0.1301]]}}, "notes_on_the_results": {"notes": ["The relaxed crystal is itself among the listed phases, one from Alexandria.", "No moments survive from a start with parallel spins."]}, "run_times": {"relaxation_and_ground_state": ["The learned potential PET-MAD, first guess at the structure, which DFT may not use (11 atoms): 10 s on 4 vCPUs (AMD EPYC).", "r²SCAN single point, 4 runs (11 atoms): from 9 s (128 k-points, light settings) to 17 s (324 k-points) on 4 vCPUs (AMD EPYC), summing to 53 s.", "r²SCAN relaxation (11 atoms, 144 k-points, 4 steps): 8 s on 16 vCPUs (AMD EPYC).", "r²SCAN single point with band energies (11 atoms, 196 k-points, bands at 101 k-points): 11 s on 16 vCPUs (AMD EPYC).", "Together these used 9.3 vCPU-minutes."]}}